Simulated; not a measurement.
{"material": "amorphous SiO₂/largely crystalline HfO₂ with an oxide layer of Ga", "family": "dipole layers between amorphous silica and largely crystalline hafnia", "design": {"dopant": "Ga", "codopant": null, "share": 50}, "added_cations_1e14_per_cm2": {"Ga": 7.26}, "method": "Learned potentials made this structure. NEP89 quenched the two films, and PET-MAD relaxed them, and then, with every mass set to 25 u, melted the middle of the stack at 5000 K, held it at 3200 K for 4.5 ps, cooled it to 1400 K in 9 ps and then to 100 K, and relaxed it. r²SCAN at 500 eV (PAW, Γ point, dipole correction) then relaxed it for up to 12 steps, towards 0.12 eV/Å. Atoms tagged 0 stayed where the potentials put them, and those tagged 2 moved as one body. The undoped stacks' and crystalline oxides' values were calculated beforehand in the DFT code, with the same PAW files. A threshold shift is the vacuum step of a blank, which is the same stack with a layer of HfO₂, less this stack's.", "check_against_measurements": "This method missed its check: for six elements, differences between mean shifts were 0.32 V off, where 0.25 was allowed and predicting no change gives 0.44. That supports a large change's direction, and not its size. The other quantities are unchecked. No measured shift was compared for Ga.", "limits": "There is no silicon channel, gate metal or fixed charge, and the layer was put at the interface by hand. The potentials have no explicit long-range electrostatics. PET-MAD's energies favour large dipoles more than r²SCAN's do, so it probably exaggerates differences between layers. The slab's free faces can set its gap. The melt's height is fixed by an assumed volume for each oxide, which the added thickness mostly repeats.", "note": "This is one small glass. Its step scatters from glass to glass by 0.6 to 1.2 V, depending on the layer, so only the mean of many is a prediction. A state's shares are as the DFT code divides it among the atoms, and another division would give other shares.", "zero_of_the_shifts": "The blank only adds HfO₂ to HfO₂, which should shift nothing, yet its vacuum step lies 0.26 ± 0.05 V from that of the stack with no layer, for an unknown cause. So the zero of these shifts is unsure by about that much, and those from the blank were mostly more negative than the measured ones.", "threshold_shift_of_all_cells_V": {"mean": 0.137, "standard_error": 0.067, "cells": 128, "mean_from_the_stack_with_no_layer": 0.402}, "r2SCAN": {"vacuum_step_hafnia_less_silica_eV": -3.086, "slab_gap_eV": 3.354, "highest_filled_state_shares": {"O": 0.95, "Si": 0.04, "Hf": 0.0, "Ga": 0.02}, "lowest_empty_state_shares": {"O": 0.53, "Si": 0.0, "Hf": 0.34, "Ga": 0.12}, "threshold_shift_V": 1.995, "largest_force_left_eV_per_angstrom": 0.1, "dopants": {"Ga": {"effective_coordination_number": 3.94, "oxygen_bond_angstrom": 1.857, "share_of_its_oxygens_on_Si": 0.2, "share_of_its_oxygens_on_Hf": 0.72}}, "Si_O_Si_bridges": 45, "oxygens_on_one_Si": 6, "O_O_bonds": 0}, "structure_from_the_learned_potentials": {"cell_angstrom": [10.5, 10.5, 29.0], "elements": "O O O Si O O Si Si O O O O O O Si O O Si Si O O O Si O O Si Si Si Si O O O Si Si O O O O O O O O O Si O Si O O O O O O Si Si Si O Si O Si O Si O O Si O Si Si O O O O O O O Hf Hf O O O Hf O O O Hf O Hf Hf O O O O Hf O Hf O O Hf O Hf O Hf O O Hf O Hf O O O O O O Hf O O O O Hf Hf Hf O O O O O Hf O Hf O O O Hf Hf Hf O O Hf O Hf O O O O O Ga Ga O Ga O Ga O Ga Ga O O O Ga O O O O Ga O O", "tags": "01010100010011000111100111110000001010000111001100110011100000001111001121211112211112222111111121111222212212222111221122211112121121122122112111111111111111111111", "positions_angstrom": [[1.491, 1.993, 9.003], [2.299, 4.21, 10.482], [9.067, 2.102, 5.497], [6.001, 9.457, 11.015], [9.126, 8.83, 7.654], [2.713, 6.165, 12.28], [10.117, 4.784, 8.378], [3.852, 3.66, 6.666], [1.049, 8.034, 7.721], [5.042, 8.445, 10.252], [8.272, 7.332, 5.654], [5.706, 0.946, 8.224], [7.368, 2.102, 10.047], [0.321, 10.141, 9.117], [5.2, 6.271, 7.28], [8.322, 10.027, 5.459], [3.523, 3.583, 8.226], [1.065, 0.714, 10.037], [2.242, 4.639, 12.053], [0.622, 4.562, 12.391], [9.124, 9.201, 11.686], [2.605, 4.09, 5.754], [10.39, 8.672, 8.657], [2.43, 0.082, 10.656], [9.108, 6.308, 11.841], [7.552, 2.502, 11.639], [9.469, 0.163, 12.32], [9.752, 4.814, 11.529], [1.323, 4.971, 6.128], [8.034, 4.657, 5.851], [4.728, 7.453, 6.274], [4.507, 6.543, 8.728], [7.152, 0.854, 8.975], [3.943, 8.838, 6.57], [2.542, 7.737, 10.274], [4.949, 4.838, 6.576], [10.101, 4.741, 9.956], [9.481, 3.463, 7.675], [6.614, 1.457, 5.778], [8.233, 0.871, 7.756], [0.058, 4.29, 5.388], [7.09, 10.035, 9.922], [3.002, 1.206, 12.92], [3.866, 7.887, 9.366], [1.112, 4.947, 7.756], [1.286, 8.006, 6.109], [0.059, 0.94, 11.339], [3.793, 2.178, 10.472], [4.82, 10.1, 6.144], [6.773, 6.34, 7.542], [8.664, 3.679, 11.825], [10.021, 7.668, 9.837], [9.26, 3.594, 6.057], [5.319, 1.043, 6.634], [2.762, 2.994, 9.514], [2.956, 8.73, 12.804], [3.611, 0.891, 11.459], [9.29, 6.03, 7.739], [9.034, 8.709, 6.03], [0.013, 8.662, 5.38], [8.076, 6.075, 6.658], [2.578, 8.879, 5.72], [1.52, 6.485, 5.631], [8.101, 0.973, 6.133], [6.665, 8.594, 12.169], [2.25, 7.647, 11.871], [9.773, 7.751, 11.424], [0.678, 7.779, 12.199], [3.565, 8.89, 8.149], [4.25, 2.17, 6.238], [5.058, 0.18, 11.55], [8.166, 1.155, 12.382], [7.044, 5.442, 22.913], [2.842, 7.274, 15.631], [4.332, 5.679, 23.013], [4.348, 9.528, 19.083], [7.946, 8.838, 18.308], [2.458, 10.259, 15.533], [7.93, 6.098, 18.319], [4.449, 1.776, 23.052], [8.356, 0.328, 23.055], [5.943, 7.159, 16.039], [0.85, 4.131, 15.615], [9.712, 9.29, 19.245], [6.647, 3.935, 19.602], [7.114, 7.37, 22.227], [1.55, 3.635, 21.444], [5.41, 7.392, 23.446], [0.13, 3.56, 23.032], [3.447, 9.628, 20.894], [3.006, 5.494, 17.36], [1.744, 3.751, 17.283], [6.119, 0.189, 19.572], [9.276, 9.004, 15.267], [8.533, 1.394, 20.688], [2.538, 3.995, 19.58], [9.706, 9.15, 22.848], [5.124, 4.015, 15.189], [3.889, 5.551, 19.296], [7.966, 7.897, 14.465], [7.166, 0.342, 17.898], [8.172, 8.128, 23.619], [8.459, 6.252, 21.082], [9.322, 5.179, 22.607], [5.839, 2.026, 21.619], [7.283, 4.144, 17.705], [2.863, 2.186, 21.971], [5.042, 5.466, 21.198], [0.923, 10.349, 19.567], [2.478, 5.092, 22.45], [3.127, 0.068, 23.212], [8.631, 9.083, 21.138], [6.534, 3.948, 21.465], [5.487, 5.212, 17.617], [2.53, 6.709, 20.019], [10.379, 7.126, 15.767], [10.405, 6.839, 23.093], [4.322, 9.006, 22.682], [1.381, 7.349, 17.245], [1.792, 0.161, 17.599], [4.779, 3.727, 23.527], [5.64, 0.087, 23.173], [8.167, 3.366, 22.511], [8.38, 4.575, 16.117], [0.045, 7.495, 19.198], [9.59, 5.682, 19.307], [3.072, 2.46, 16.221], [9.533, 1.871, 22.389], [9.086, 0.624, 18.304], [0.354, 0.422, 23.0], [0.191, 9.218, 17.14], [6.518, 7.451, 17.848], [6.976, 0.186, 21.547], [4.502, 5.893, 15.803], [9.148, 3.705, 18.852], [3.025, 7.42, 22.908], [1.836, 0.29, 21.479], [5.026, 1.065, 15.094], [1.442, 6.897, 21.701], [5.947, 8.84, 21.279], [0.466, 2.018, 20.821], [0.209, 5.18, 20.994], [0.984, 8.866, 21.815], [5.601, 9.52, 17.306], [3.171, 8.754, 14.576], [9.868, 2.028, 19.214], [5.308, 6.041, 13.747], [4.98, 2.511, 16.209], [2.652, 8.768, 18.009], [3.167, 1.242, 14.667], [6.465, 2.245, 17.278], [6.316, 7.619, 13.635], [5.909, 9.986, 15.455], [7.694, 10.242, 15.903], [3.317, 3.873, 12.992], [9.91, 10.245, 13.861], [9.982, 5.3, 15.85], [0.454, 5.457, 17.776], [6.216, 3.082, 12.355], [5.041, 8.87, 14.39], [0.852, 2.047, 17.946], [5.113, 4.204, 13.247], [3.465, 0.679, 18.457], [4.947, 7.456, 19.026]]}, "structure_after_r2SCAN": {"cell_angstrom": [10.5, 10.5, 29.0], "elements": "O O O Si O O Si Si O O O O O O Si O O Si Si O O O Si O O Si Si Si Si O O O Si Si O O O O O O O O O Si O Si O O O O O O Si Si Si O Si O Si O Si O O Si O Si Si O O O O O O O Hf Hf O O O Hf O O O Hf O Hf Hf O O O O Hf O Hf O O Hf O Hf O Hf O O Hf O Hf O O O O O O Hf O O O O Hf Hf Hf O O O O O Hf O Hf O O O Hf Hf Hf O O Hf O Hf O O O O O Ga Ga O Ga O Ga O Ga Ga O O O Ga O O O O Ga O O", "tags": "01010100010011000111100111110000001010000111001100110011100000001111001121211112211112222111111121111222212212222111221122211112121121122122112111111111111111111111", "positions_angstrom": [[1.491, 1.993, 9.003], [2.351, 4.15, 10.519], [9.067, 2.102, 5.497], [6.075, 9.393, 10.938], [9.126, 8.83, 7.654], [2.798, 6.143, 12.292], [10.117, 4.784, 8.378], [3.852, 3.66, 6.666], [1.049, 8.034, 7.721], [5.006, 8.419, 10.286], [8.272, 7.332, 5.654], [5.706, 0.946, 8.224], [7.448, 2.072, 10.042], [0.315, 10.14, 9.121], [5.2, 6.271, 7.28], [8.322, 10.027, 5.459], [3.523, 3.583, 8.226], [1.132, 0.696, 9.983], [2.321, 4.615, 12.071], [0.692, 4.58, 12.416], [9.291, 9.268, 11.677], [2.605, 4.09, 5.754], [10.39, 8.672, 8.657], [2.518, 0.025, 10.524], [9.19, 6.324, 11.872], [7.665, 2.482, 11.615], [9.656, 0.231, 12.275], [9.819, 4.83, 11.534], [1.323, 4.971, 6.128], [8.034, 4.657, 5.851], [4.728, 7.453, 6.274], [4.507, 6.543, 8.728], [7.152, 0.854, 8.975], [3.943, 8.838, 6.57], [2.527, 7.667, 10.241], [4.949, 4.838, 6.576], [10.145, 4.747, 9.962], [9.481, 3.463, 7.675], [6.614, 1.457, 5.778], [8.233, 0.871, 7.756], [0.058, 4.29, 5.388], [7.123, 9.99, 9.84], [3.057, 1.194, 12.749], [3.856, 7.876, 9.353], [1.112, 4.947, 7.756], [1.286, 8.006, 6.109], [0.199, 1.027, 11.295], [3.877, 2.133, 10.358], [4.82, 10.1, 6.144], [6.773, 6.34, 7.542], [8.736, 3.692, 11.837], [10.061, 7.668, 9.855], [9.26, 3.594, 6.057], [5.319, 1.043, 6.634], [2.781, 2.968, 9.494], [3.101, 8.735, 12.665], [3.708, 0.833, 11.316], [9.29, 6.03, 7.739], [9.034, 8.709, 6.03], [0.013, 8.662, 5.38], [8.076, 6.075, 6.658], [2.578, 8.879, 5.72], [1.52, 6.485, 5.631], [8.101, 0.973, 6.133], [6.885, 8.493, 11.964], [2.322, 7.616, 11.845], [9.855, 7.775, 11.443], [0.764, 7.762, 12.228], [3.565, 8.89, 8.149], [4.25, 2.17, 6.238], [5.164, 0.143, 11.498], [8.31, 1.163, 12.379], [7.628, 5.588, 22.572], [3.297, 7.405, 15.448], [4.916, 5.825, 22.672], [4.91, 9.654, 18.751], [8.579, 8.962, 17.703], [2.934, 10.391, 15.328], [8.483, 6.264, 17.968], [5.032, 1.922, 22.711], [8.94, 0.474, 22.714], [6.423, 7.253, 15.634], [1.385, 4.3, 15.331], [10.245, 9.468, 18.867], [7.259, 4.101, 19.269], [7.697, 7.516, 21.886], [2.134, 3.781, 21.103], [5.994, 7.538, 23.105], [0.713, 3.705, 22.691], [4.023, 9.767, 20.569], [3.589, 5.522, 17.087], [2.24, 3.916, 17.017], [6.736, 0.289, 19.219], [9.673, 9.126, 15.142], [9.113, 1.54, 20.353], [3.122, 4.139, 19.288], [10.29, 9.296, 22.507], [5.469, 4.112, 14.992], [4.481, 5.697, 18.969], [8.398, 8.03, 14.271], [7.682, 0.514, 17.491], [8.756, 8.274, 23.278], [9.043, 6.398, 20.741], [9.906, 5.325, 22.266], [6.423, 2.172, 21.278], [7.828, 4.31, 17.342], [3.446, 2.332, 21.63], [5.626, 5.612, 20.857], [1.438, 10.506, 19.266], [3.062, 5.238, 22.109], [3.71, 0.214, 22.871], [9.215, 9.229, 20.797], [7.118, 4.094, 21.124], [6.068, 5.418, 17.312], [3.094, 6.86, 19.658], [10.853, 7.289, 15.552], [10.989, 6.985, 22.752], [4.905, 9.152, 22.341], [1.868, 7.547, 17.027], [2.376, 0.368, 17.317], [5.363, 3.872, 23.186], [6.224, 0.233, 22.832], [8.751, 3.512, 22.17], [8.912, 4.747, 15.756], [0.564, 7.661, 18.916], [10.125, 5.834, 18.976], [3.489, 2.509, 16.021], [10.117, 2.017, 22.048], [9.577, 0.8, 17.947], [0.938, 0.568, 22.659], [0.754, 9.389, 16.892], [7.058, 7.586, 17.424], [7.56, 0.332, 21.206], [4.928, 6.004, 15.523], [9.702, 3.866, 18.482], [3.609, 7.566, 22.567], [2.419, 0.436, 21.138], [5.408, 1.23, 14.77], [2.025, 7.043, 21.36], [6.53, 8.986, 20.938], [1.031, 2.185, 20.485], [0.781, 5.319, 20.652], [1.567, 9.012, 21.474], [6.109, 9.646, 16.961], [3.56, 8.885, 14.363], [10.378, 2.179, 18.892], [5.573, 6.094, 13.48], [5.401, 2.598, 15.976], [3.199, 8.954, 17.757], [3.54, 1.412, 14.409], [6.936, 2.412, 16.974], [6.705, 7.633, 13.518], [6.316, 10.168, 15.076], [8.076, 10.494, 15.506], [3.457, 3.871, 12.987], [10.264, 10.371, 13.761], [10.516, 5.467, 15.464], [1.039, 5.629, 17.515], [6.294, 3.02, 12.282], [5.405, 8.99, 14.122], [1.359, 2.197, 17.675], [5.271, 4.263, 13.055], [4.044, 0.855, 18.212], [5.54, 7.599, 18.681]]}, "run_times": ["melt and quench of 2 cells with the learned potential PET-MAD, 64 runs (164 atoms): 2,658 to 6,344 s each on 4 vCPUs (AMD EPYC, Intel Xeon).", "r²SCAN relaxation, 128 runs (164 atoms): 89 to 1,094 s each on 16 vCPUs (AMD EPYC, Intel Xeon).", "HSE06 single point, 4 runs (164 atoms): 358 to 728 s each on 16 vCPUs (AMD EPYC, Intel Xeon)."]}